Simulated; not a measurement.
{"formula": "CsTmS2", "space_group": "R-3m", "property": "Seebeck coefficient against doping and temperature", "of": {"carriers": "holes"}, "method": {"name": "Boltzmann equation at a constant relaxation time, on HSE06's bands without spin–orbit coupling, as our own script fitted them to its levels and r²SCAN's", "program": "Our DFT code and BoltzTraP2 26.3.1", "known_error": "In our only tests with gaps over 1 eV in r²SCAN, on three oxides and TiCoSb, whose gaps reach 2.2 eV, it fell short of all 14 measured coefficients, typically by a third. Those tests were with spin–orbit coupling."}, "notes": ["BoltzTraP2 interpolated the bands from 272 k-points that symmetry leaves distinct, and misses further points near the edges by about 2 meV.", "Each mass is that of one parabolic band with as many holes and the same conductivity or Seebeck coefficient.", "The values without an axis are for grains of all orientations side by side.", "While one sign of carrier conducts, the coefficient depends on how the relaxation time changes with energy, and not on its length. The second set of values has scattering in proportion to the density of states, which in doped crystals missed measurements by more, nearly always falling short, and sometimes had the wrong sign.", "Doping only moves the Fermi level in the static crystal's bands, which is crude at 10²¹ per cm³. Phonon drag and polarons are left out, and whether the crystal can be so doped or so heated isn't calculated.", "The remaining notes are on the crystal's structure and ground state.", "Tm is calculated as trivalent, with its 4f electrons held in the core, so their moment and levels are left out. Its PAW file is pslibrary's, regenerated with an added f projector that was set by agreement with VASP.", "Tm's empty 4f level may really lie below the conduction band, and narrow the gap.", "The gap in r²SCAN+rVV10 is usually too narrow, unless a real 4f level lies inside it."], "caution": "Some of these results are doubtful; see the notes after them.", "values": {"net_doping_per_cm3": [1e+18, 1e+19, 1e+20, 1e+21], "seebeck_coefficient_microvolt_per_K": {"300 K": [569, 372, 186, 60], "600 K": [671, 474, 280, 126], "900 K": [741, 543, 348, 175]}, "seebeck_coefficient_with_scattering_by_density_of_states_microvolt_per_K": {"300 K": [504, 308, 130, 8], "600 K": [600, 402, 209, 53], "900 K": [662, 464, 269, 100]}, "seebeck_coefficient_by_axis_microvolt_per_K": {"a": {"300 K": [571, 374, 187, 54], "600 K": [667, 469, 275, 117], "900 K": [734, 536, 341, 169]}, "c": {"300 K": [545, 349, 171, 139], "600 K": [730, 533, 347, 199], "900 K": [807, 609, 413, 223]}}, "conductivity_over_relaxation_time_1e18_per_ohm_m_s": {"300 K": [0.033, 0.33, 3.1, 22], "600 K": [0.026, 0.26, 2.6, 20], "900 K": [0.022, 0.22, 2.1, 19]}, "conductivity_over_relaxation_time_by_axis_1e18_per_ohm_m_s": {"a": {"300 K": [0.046, 0.46, 4.5, 30], "600 K": [0.037, 0.37, 3.6, 27], "900 K": [0.03, 0.3, 2.9, 25]}, "c": {"300 K": [0.0061, 0.06, 0.51, 5.1], "600 K": [0.0054, 0.054, 0.54, 6.4], "900 K": [0.0062, 0.062, 0.62, 6.9]}}, "fermi_level_below_the_valence_band_top_eV": {"300 K": [-0.11, -0.05, 0.03, 0.16], "600 K": [-0.28, -0.16, -0.03, 0.14], "900 K": [-0.47, -0.3, -0.11, 0.1]}, "conductivity_mass_in_electron_masses": {"300 K": [0.85, 0.86, 0.9, 1.3], "600 K": [1.1, 1.1, 1.1, 1.4], "900 K": [1.3, 1.3, 1.3, 1.5]}, "seebeck_mass_in_electron_masses": {"300 K": [1.8, 1.8, 1.8, 2.0], "600 K": [2.0, 2.0, 2.0, 2.4], "900 K": [2.3, 2.3, 2.3, 2.6]}, "highest_power_factor_over_relaxation_time_1e10_W_per_m_K2_s": {"300 K": 11, "600 K": 32, "900 K": 57}, "doping_at_that_power_factor_per_cm3": {"300 K": 2e+20, "600 K": 1e+21, "900 K": 1e+21}, "seebeck_coefficient_at_that_power_factor_microvolt_per_K": {"300 K": 150, "600 K": 126, "900 K": 175}, "gap_of_these_bands_eV": 3.0}, "structure": {"cell": {"a": 3.995, "c": 23.999}, "sites": [["Cs", "3a", 0, 0, 0], ["Tm", "3b", 0, 0, 0.5], ["S", "6c", 0, 0, 0.2269]], "relaxed_in": "r²SCAN+rVV10", "starting_structure": "a calculated one from the Materials Project"}, "ground_state": {"method": "r²SCAN+rVV10", "program": "our DFT code", "energy_above_hull_meV_per_atom": 0, "magnetic_order_without_4f_moments": "none"}, "notes_on_the_results": {"notes": ["The bands are r²SCAN's, corrected by a fit to HSE06's own levels at 56 k-points. Near the edges the fit misses a point that is left out of it by about 1 meV, on average.", "The bands have a gap of 3.00 eV, against a gap of 2.46 eV in r²SCAN. The 4f electrons of Tm are held in the core. That leaves out their moments, which would scatter the carriers, and their levels, which may lie in the gap and trap them.", "Within 0.3 eV of their top, the valence bands have maxima at Γ (one valley, shared by 2 bands) and at Γ (one valley, 0.14 eV lower).", "These bands leave out spin–orbit coupling, which our DFT code can't give with the PAW files that we made to hold 4f in the core. It would change the coefficient wherever it splits or moves a band's edge, and may well split the holes', which several bands share. In VASP's r²SCAN, the bands have a gap of 2.41 eV with it, and a gap of 2.47 eV without.", "The highest power factor is sought among the dopings of 10¹⁷ to 10²¹ per cm³ that give the coefficient the carriers' own sign, and leave the Fermi level within 0.5 eV of the gap. At 600 and 900 K it is still rising at one of those limits."]}, "run_times": {"this_property": ["Our DFT code, r²SCAN single point, 2 runs (4 atoms): 5 s (100 k-points) and 6 s (392 k-points) on 4 vCPUs (AMD EPYC).", "Our DFT code, r²SCAN single point with band energies, 7 runs (4 atoms, 100 k-points): from 5 s (bands at 5 k-points) to 12 s (bands at 153 k-points) on 4 vCPUs (AMD EPYC), summing to 54 s.", "Gaussian-process model of a hybrid's correction to the bands, 3 runs: 1 s each on 4 vCPUs (Intel Xeon), summing to 3 s.", "Our DFT code, HSE06 single point with band energies, 2 runs (4 atoms, 49 k-points, light settings): 62 s (bands at 20 k-points) and 86 s (bands at 28 k-points) on 16 vCPUs (AMD EPYC).", "BoltzTraP2, band interpolation and Boltzmann transport (4 atoms, 5 bands, 272 irreducible k-points): 5 s on 4 vCPUs (Intel Xeon).", "BoltzTraP2, band interpolation and search for valleys (4 atoms, 5 bands, 272 irreducible k-points): 3 s on 4 vCPUs (Intel Xeon).", "Together these used 45 vCPU-minutes."]}}